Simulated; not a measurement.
{"formula": "CaMoO4", "space_group": "I4_1/a", "property": "the elastic constants, and the bulk, shear and Young's moduli", "method": {"name": "small strains, starting from the crystal as relaxed in vdW-DF3-opt2", "program": "VASP 6.6.1", "run_in": "vdW-DF3-opt2", "as_run": ["VASP strained the relaxed crystal, in vdW-DF3-opt2."], "in_general": "The cell is strained slightly along each independent direction, its atoms are relaxed, and the elastic constants are read from the stresses, in the ground state's own method and magnetic order. The moduli are Hill's means for a dense polycrystal at 0 K. They say how a perfect crystal gives at first, and nothing of when it yields or breaks. Our DFT code, VASP or ABINIT gives the forces and stresses, and our own scripts fit the constants to them. Outside our DFT code they also relax the atoms, and they correct VASP's stress for its cutoff."}, "notes": ["VASP strained the relaxed crystal, in vdW-DF3-opt2."], "values": {"bulk_modulus_in_GPa": 83, "shear_modulus_in_GPa": 39, "Young's_modulus_in_GPa": 101}, "structure": {"origin_choice": 2, "cell": {"a": 5.219, "c": 11.352}, "sites": [["Ca", "4a", 0, 0.25, 0.125], ["Mo", "4b", 0, 0.25, 0.625], ["O", "16f", 0.1521, 0.0061, 0.7104]], "relaxed_in": "vdW-DF3-opt2", "starting_structure": "a measured one from the Crystallography Open Database"}, "notes_on_the_results": {"notes": ["Elastic constants in GPa (atoms relaxed under strains of about 1%, x along a and y in the plane of a and b): C₁₁ = 148, C₁₂ = 65.1, C₁₃ = 49.6, C₃₃ = 129, C₄₄ = 35.6, C₆₆ = 43.9, C₁₆ = −15.8.", "A polycrystal, by Hill's mean: bulk modulus 83.3 GPa, shear modulus 39.1 GPa, Young's modulus 101 GPa, Poisson's ratio 0.30."]}, "run_times": {"this_calculation": ["The learned potential PET-OMat, finite-difference Hessian to precondition DFT's relaxation, 5 runs (12 atoms): 9 to 11 s each on 4 vCPUs, summing to 50 s.", "VASP, vdW-DF3-opt2 relaxation in a fixed cell for the elastic constants, 5 runs (12 atoms, 128 k-points): from 85 s (2 steps) to 7.8 min (4 steps) on 16 vCPUs, summing to 23 min.", "Together these used 6.2 vCPU-hours."]}}